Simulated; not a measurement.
{"formula": "HfMn6Si6", "space_group": "P6/mmm", "property": "relaxed structure and formation energy", "method": {"name": "r²SCAN", "program": "dft", "known_error": "On magnetic metals in our tests, it missed measured formation enthalpies by 0.08 eV per atom and volumes by 2% on average. Its competing phases and elements may have used any of our builds. Put on one zero, their energies agreed within 0.13 meV per atom in nine of ten, but about one magnetic run in fifty ended in another state."}, "notes": ["A learned potential took the relaxation's first steps, and DFT finished it. No distortion of lower symmetry was looked for, except any that an order of spins or orbitals brings, so the crystal may be unstable against one.", "The values with spin–orbit coupling rest on a further run, with no atom moved and the spins started along c. All the others leave it out.", "The hull is built from a list of measured and predicted phases of these elements, in the same method. Most of those were relaxed by a learned potential and then loosely by DFT, which in a few left the potential's cell as it was.", "In our tests the cohesive energies of 22 transition metals missed by 0.4 eV per atom on average, and a compound carries its elements' errors in proportion.", "The states at the Fermi level are averaged over about 0.1 eV.", "A label such as Si1 counts that element's sites, in the structure's order.", "The formation energy is relative to hcp Hf, antiferromagnetic δ-Mn (lower in r²SCAN than its usual form) and diamond Si.", "Our list of phases has no other structure of this formula, so none was compared.", "r²SCAN can give a metal moments that are too large, or that the real one lacks, and can choose the wrong order."], "values": {"formation_energy_eV_per_atom": -0.43, "energy_above_hull_meV_per_atom": 3, "cohesive_energy_eV_per_atom": 4.56, "band_gap_eV": 0.0, "states_at_fermi_level_per_eV_per_atom": 0.21, "unenhanced_sommerfeld_coefficient_mJ_per_K2_per_mol_of_atoms": 0.51, "density_g_per_cm3": 6.71, "volume_Å3_per_atom": 12.87, "magnetic_order": "antiferromagnetic", "kind_of_order_is_decided_in_this_method": true, "net_moment_μB_per_formula_unit": 0.0, "formation_energy_with_spin_orbit_eV_per_atom": -0.43, "band_gap_with_spin_orbit_eV": 0.0, "states_at_fermi_level_with_spin_orbit_per_eV_per_atom": 0.21, "dimensions_of_bonding": 3, "is_polar": false, "nearest_neighbours_Å": {"Mn–Si": 2.43, "Si–Si": 2.43, "Hf–Si": 2.71}, "neighbours": {"Hf": "8 Si (2 at 2.71 and 6 at 2.86 Å) and 12 Mn at 3.16 Å", "Mn": "6 Si (2 at 2.43, 2 at 2.44 and 2 at 2.59 Å), 4 Mn at 2.48 Å and 2 Hf at 3.16 Å [distorted icosahedron]", "Si1": "6 Mn at 2.43 Å, 3 Si at 2.86 Å and 3 Hf at 2.86 Å", "Si2": "6 Mn at 2.44 Å and 3 Si at 2.86 Å", "Si3": "1 Si at 2.43 Å, 6 Mn at 2.59 Å and 1 Hf at 2.71 Å"}, "lowest_mixture_of_other_formulas": [{"formula": "MnSi", "space_group": "P2_13", "share_of_atoms": 0.385, "formation_energy_eV_per_atom": -0.332, "structure_is_from": "the Materials Project"}, {"formula": "Mn5Si3", "space_group": "P6_3/mcm", "share_of_atoms": 0.308, "formation_energy_eV_per_atom": -0.378, "structure_is_from": "the Materials Project"}, {"formula": "HfMnSi2", "space_group": "Pbam", "share_of_atoms": 0.308, "formation_energy_eV_per_atom": -0.614, "structure_is_from": "the Materials Project"}], "energy_above_that_mixture_meV_per_atom": 3}, "structure": {"cell": {"a": 4.96, "c": 7.856}, "sites": [["Hf", "1a", 0, 0, 0], ["Mn", "6i", 0.5, 0, 0.2492], ["Si", "2c", "1/3", "2/3", 0], ["Si", "2d", "1/3", "2/3", 0.5], ["Si", "2e", 0, 0, 0.3453]], "relaxed_in": "r²SCAN", "before_relaxation": {"source": "a calculated one, made by putting other elements into a structure from the Materials Project or the Crystallography Open Database and relaxing it with the learned potential PET-OMat", "space_group": "P6/mmm", "cell": {"a": 4.945, "c": 7.855}, "sites": [["Hf", "1a", 0, 0, 0], ["Mn", "6i", 0.5, 0, 0.2491], ["Si", "2c", "1/3", "2/3", 0], ["Si", "2d", "1/3", "2/3", 0.5], ["Si", "2e", 0, 0, 0.3464]]}}, "notes_on_the_results": {"notes": ["The relaxed crystal is itself among the listed phases, one built by analogy with a form of HfMn₆Ge₆."]}, "run_times": {"relaxation_and_ground_state": ["The learned potential PET-OMat, first guess at the structure, which DFT may not use (13 atoms): 10 s on 4 vCPUs (Intel Xeon).", "r²SCAN single point, 21 runs: from 5 s (13 atoms, 75 k-points, spin-polarised) to 2.3 min (26 atoms, 400 k-points, spin-polarised) on 4 vCPUs, summing to 12 min.", "r²SCAN single point, 3 runs (spin-polarised, light settings): from 12 s (26 atoms, 147 k-points) to 21 s (13 atoms, 245 k-points) on 16 vCPUs (AMD EPYC), summing to 47 s.", "r²SCAN relaxation, 2 runs (13 atoms, 320 k-points, spin-polarised): 33 s (5 steps) and 43 s (9 steps) on 4 vCPUs.", "r²SCAN relaxation (26 atoms, 192 k-points, spin-polarised, 6 steps): 31 s on 16 vCPUs (AMD EPYC).", "r²SCAN relaxation (26 atoms, 128 k-points, spin-polarised, 6 steps): 6 s on one H100 GPU.", "r²SCAN single point (26 atoms, 120 k-points, spin-polarised, light settings): 3.0 min on 4 vCPUs (Intel Xeon Platinum 8375C).", "r²SCAN single point (13 atoms, 245 k-points, spin-polarised, light settings): 60 s on one H100 GPU.", "r²SCAN single point, with its SCF unconverged (13 atoms, 245 k-points, spin-polarised, light settings): 6.7 min on 4 vCPUs (Intel Xeon 6975P-C).", "r²SCAN single point with band energies (26 atoms, 400 k-points, bands at 87 k-points, spin-polarised): 66 s on 16 vCPUs (AMD EPYC).", "r²SCAN single point with density of states (26 atoms, 72 k-points, 576-point k-mesh for the density of states, spin-polarised): 15 s on 16 vCPUs (AMD EPYC).", "r²SCAN+SOC single point with density of states (26 atoms, 72 k-points, 576-point k-mesh for the density of states): 22 s on one H100 GPU.", "Together these used 2.2 vCPU-hours and 88 s of an H100."]}}